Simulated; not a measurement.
{"material": "amorphous SiO₂/largely crystalline HfO₂ with an oxide layer of 50% V and 50% Zr", "family": "dipole layers between amorphous silica and largely crystalline hafnia", "design": {"dopant": "V", "codopant": "Zr", "share": 50}, "added_cations_1e14_per_cm2": {"V": 3.63, "Zr": 3.63}, "method": "Learned potentials made this structure. NEP89 quenched the two films, and PET-MAD relaxed them, and then, with every mass set to 25 u, melted the middle of the stack at 5000 K, held it at 3200 K for 4.5 ps, cooled it to 1400 K in 9 ps and then to 100 K, and relaxed it. r²SCAN at 500 eV (PAW, Γ point, dipole correction) then relaxed it for up to 12 steps, towards 0.12 eV/Å. Atoms tagged 0 stayed where the potentials put them, and those tagged 2 moved as one body. The undoped stacks' and crystalline oxides' values were calculated beforehand in the DFT code, with the same PAW files. A threshold shift is the vacuum step of a blank, which is the same stack with a layer of HfO₂, less this stack's.", "check_against_measurements": "This method missed its check: for six elements, differences between mean shifts were 0.32 V off, where 0.25 was allowed and predicting no change gives 0.44. That supports a large change's direction, and not its size. The other quantities are unchecked. No measured shift was compared for V. No measured shift was compared for Zr.", "limits": "There is no silicon channel, gate metal or fixed charge, and the layer was put at the interface by hand. The potentials have no explicit long-range electrostatics. PET-MAD's energies favour large dipoles more than r²SCAN's do, so it probably exaggerates differences between layers. The slab's free faces can set its gap. The melt's height is fixed by an assumed volume for each oxide, which the added thickness mostly repeats.", "note": "This is one small glass. Its step scatters from glass to glass by 0.6 to 1.2 V, depending on the layer, so only the mean of many is a prediction. A state's shares are as the DFT code divides it among the atoms, and another division would give other shares.", "zero_of_the_shifts": "The blank only adds HfO₂ to HfO₂, which should shift nothing, yet its vacuum step lies 0.26 ± 0.05 V from that of the stack with no layer, for an unknown cause. So the zero of these shifts is unsure by about that much, and those from the blank were mostly more negative than the measured ones. This layer's mean shift is negative from the blank and positive from the stack with no layer, so the calculation doesn't show which way it moves a threshold.", "threshold_shift_of_all_cells_V": {"mean": -0.211, "standard_error": 0.069, "cells": 127, "mean_from_the_stack_with_no_layer": 0.052}, "r2SCAN": {"vacuum_step_hafnia_less_silica_eV": -1.345, "slab_gap_eV": 1.795, "highest_filled_state_shares": {"Si": 0.0, "O": 0.95, "Hf": 0.05, "Zr": 0.0, "V": 0.0}, "lowest_empty_state_shares": {"Si": 0.0, "O": 0.26, "Hf": 0.04, "Zr": 0.02, "V": 0.68}, "threshold_shift_V": -0.521, "largest_force_left_eV_per_angstrom": 0.091, "dopants": {"V": {"effective_coordination_number": 3.7, "oxygen_bond_angstrom": 1.705, "share_of_its_oxygens_on_Si": 0.12, "share_of_its_oxygens_on_Hf": 0.41}, "Zr": {"effective_coordination_number": 5.05, "oxygen_bond_angstrom": 2.048, "share_of_its_oxygens_on_Si": 0.29, "share_of_its_oxygens_on_Hf": 0.48}}, "Si_O_Si_bridges": 44, "oxygens_on_one_Si": 8, "O_O_bonds": 0}, "structure_from_the_learned_potentials": {"cell_angstrom": [10.5, 10.5, 30.0], "elements": "Si O O O O Si O Si O O O O O O O O Si O O O O Si Si O Si Si Si Si O O O O O O O O O Si O O O Si Si O O O Si O Si Si Si Si O O Si O O O O O O O Si Si O O Si Si O Si O O O O O O O Hf O O O O O O Hf Hf Hf Hf Hf Hf Hf O O Hf Hf Hf Hf Hf Hf Hf Hf Hf Hf O O O O O Hf O O O Hf O O Hf O O O O O O O O O O O O O Hf O O Hf O O O O O Hf O O O O O O O O Zr O O O O Zr V O O V O O O O O O V O V O O Zr Zr", "tags": "00000110011001011111111110001000100000011011111001110100100101001111111022111212111212111222212111111221221221112122111222122212221122221112211211111111111111111111111111", "positions_angstrom": [[9.438, 1.567, 7.481], [3.667, 6.087, 7.641], [10.252, 8.343, 5.861], [7.912, 2.169, 7.634], [0.241, 3.894, 8.762], [6.697, 4.877, 12.937], [5.436, 7.828, 12.484], [0.986, 3.529, 7.389], [6.335, 0.138, 7.396], [7.843, 4.533, 9.474], [5.519, 10.151, 10.981], [3.45, 8.221, 9.164], [4.907, 9.695, 5.504], [2.308, 1.516, 13.127], [9.073, 8.654, 8.36], [8.267, 5.342, 13.064], [5.438, 7.192, 13.975], [6.244, 2.531, 16.572], [2.807, 3.93, 12.293], [3.664, 9.691, 12.797], [6.275, 5.031, 11.402], [6.799, 5.731, 10.045], [7.72, 10.122, 14.022], [5.592, 5.601, 13.835], [9.522, 4.713, 9.548], [6.342, 1.71, 7.751], [2.511, 9.424, 8.574], [1.383, 8.343, 6.064], [10.232, 0.364, 11.263], [2.467, 2.821, 7.511], [5.47, 8.047, 7.444], [5.261, 2.635, 6.935], [6.998, 1.611, 11.673], [9.355, 0.16, 6.701], [1.267, 4.969, 6.715], [10.402, 2.577, 6.625], [9.43, 6.233, 9.101], [3.481, 10.419, 5.916], [10.253, 1.352, 8.875], [1.757, 10.258, 9.696], [5.438, 6.183, 9.3], [2.72, 5.62, 6.394], [2.781, 2.36, 11.854], [1.666, 2.138, 10.662], [5.896, 1.768, 9.309], [6.173, 9.992, 13.585], [9.569, 4.44, 12.629], [7.583, 8.795, 6.115], [6.082, 9.27, 6.58], [5.644, 1.278, 10.812], [5.169, 9.432, 12.398], [8.959, 7.657, 9.636], [2.229, 6.995, 5.63], [8.684, 9.521, 12.916], [9.071, 9.065, 6.772], [2.196, 9.582, 5.345], [9.98, 4.652, 11.091], [1.453, 8.596, 7.67], [3.56, 4.339, 5.728], [7.509, 7.204, 10.226], [3.37, 10.364, 7.556], [9.794, 8.298, 10.847], [4.518, 7.212, 8.453], [3.714, 2.834, 6.414], [8.123, 9.806, 15.603], [9.093, 2.888, 12.734], [10.032, 9.417, 11.989], [7.637, 2.263, 12.991], [6.599, 3.372, 13.505], [0.715, 0.942, 10.118], [4.291, 1.978, 11.358], [3.457, 1.497, 5.485], [0.202, 9.836, 22.628], [3.707, 2.062, 22.836], [1.374, 0.95, 17.607], [8.936, 6.022, 20.882], [5.183, 7.715, 17.258], [7.205, 0.59, 24.217], [5.48, 3.354, 20.98], [7.201, 9.836, 22.63], [0.416, 8.694, 15.644], [4.002, 0.773, 18.556], [1.945, 3.413, 20.94], [5.453, 6.997, 24.648], [7.276, 4.808, 20.59], [3.705, 0.588, 24.215], [7.46, 0.976, 16.797], [7.112, 9.933, 20.47], [2.078, 7.494, 19.368], [1.953, 8.427, 23.113], [8.954, 3.18, 23.132], [8.952, 4.554, 24.602], [1.955, 1.74, 24.652], [8.921, 7.389, 19.36], [5.454, 8.427, 23.112], [2.09, 2.124, 19.136], [4.051, 9.664, 17.187], [5.462, 2.088, 19.375], [5.456, 7.281, 19.338], [3.627, 4.747, 20.504], [3.606, 10.098, 20.606], [7.203, 5.846, 24.227], [3.703, 5.847, 24.226], [2.203, 8.587, 20.996], [8.953, 6.996, 24.648], [5.452, 9.801, 24.579], [7.142, 8.685, 18.834], [1.951, 4.554, 24.601], [5.455, 3.179, 23.133], [0.291, 8.177, 18.707], [3.722, 6.127, 18.833], [2.103, 0.792, 20.509], [0.203, 5.846, 24.225], [6.799, 3.67, 18.823], [3.702, 4.587, 22.647], [0.204, 0.59, 24.216], [5.426, 0.683, 20.786], [3.762, 8.748, 19.068], [6.773, 7.608, 14.815], [0.202, 4.588, 22.646], [5.453, 4.555, 24.601], [7.204, 4.589, 22.646], [8.746, 8.786, 20.855], [0.204, 2.065, 22.837], [8.956, 9.799, 24.58], [1.952, 6.996, 24.646], [10.087, 5.649, 18.765], [3.704, 7.31, 22.831], [0.203, 7.31, 22.829], [8.954, 8.426, 23.113], [0.48, 3.355, 18.797], [8.869, 3.463, 20.933], [1.956, 3.179, 23.132], [8.955, 1.739, 24.654], [7.203, 7.31, 22.83], [7.206, 2.064, 22.838], [1.811, 5.863, 20.495], [5.935, 10.103, 16.701], [0.08, 4.572, 20.504], [5.456, 1.739, 24.655], [1.955, 9.802, 24.581], [7.188, 6.211, 18.972], [7.165, 0.903, 18.831], [3.699, 9.835, 22.628], [4.147, 7.48, 14.901], [0.467, 6.013, 16.224], [2.307, 6.459, 12.937], [10.16, 4.427, 17.159], [0.894, 3.202, 16.076], [9.248, 1.86, 16.931], [3.765, 3.314, 19.014], [5.404, 5.121, 16.76], [2.108, 10.209, 13.887], [6.672, 4.122, 17.129], [8.194, 4.584, 16.531], [7.834, 1.25, 14.258], [0.302, 7.65, 16.814], [8.937, 7.577, 17.166], [0.442, 0.742, 14.948], [5.569, 8.623, 20.92], [2.285, 7.655, 17.203], [0.79, 9.092, 12.891], [3.034, 10.135, 15.676], [2.106, 5.015, 13.514], [0.333, 4.703, 13.58], [0.402, 1.588, 16.342], [5.388, 5.854, 20.767], [2.862, 5.008, 15.128], [7.106, 8.256, 16.611], [3.638, 6.304, 16.416]]}, "structure_after_r2SCAN": {"cell_angstrom": [10.5, 10.5, 30.0], "elements": "Si O O O O Si O Si O O O O O O O O Si O O O O Si Si O Si Si Si Si O O O O O O O O O Si O O O Si Si O O O Si O Si Si Si Si O O Si O O O O O O O Si Si O O Si Si O Si O O O O O O O Hf O O O O O O Hf Hf Hf Hf Hf Hf Hf O O Hf Hf Hf Hf Hf Hf Hf Hf Hf Hf O O O O O Hf O O O Hf O O Hf O O O O O O O O O O O O O Hf O O Hf O O O O O Hf O O O O O O O O Zr O O O O Zr V O O V O O O O O O V O V O O Zr Zr", "tags": "00000110011001011111111110001000100000011011111001110100100101001111111022111212111212111222212111111221221221112122111222122212221122221112211211111111111111111111111111", "positions_angstrom": [[9.438, 1.567, 7.481], [3.667, 6.087, 7.641], [10.252, 8.343, 5.861], [7.912, 2.169, 7.634], [0.241, 3.894, 8.762], [6.647, 4.845, 12.932], [5.336, 7.8, 12.484], [0.986, 3.529, 7.389], [6.335, 0.138, 7.396], [7.832, 4.531, 9.442], [5.467, 10.108, 10.975], [3.45, 8.221, 9.164], [4.907, 9.695, 5.504], [2.262, 1.528, 13.164], [9.073, 8.654, 8.36], [8.217, 5.304, 13.094], [5.291, 7.13, 13.958], [6.03, 2.419, 16.612], [2.791, 3.911, 12.266], [3.68, 9.742, 12.886], [6.276, 5.012, 11.387], [6.793, 5.72, 10.032], [7.713, 10.104, 14.069], [5.504, 5.548, 13.801], [9.509, 4.709, 9.53], [6.342, 1.71, 7.751], [2.511, 9.424, 8.574], [1.383, 8.343, 6.064], [10.203, 0.333, 11.265], [2.467, 2.821, 7.511], [5.47, 8.047, 7.444], [5.261, 2.635, 6.935], [6.935, 1.558, 11.67], [9.355, 0.16, 6.701], [1.267, 4.969, 6.715], [10.402, 2.577, 6.625], [9.43, 6.233, 9.101], [3.481, 10.419, 5.916], [10.253, 1.352, 8.875], [1.748, 10.245, 9.703], [5.433, 6.181, 9.299], [2.72, 5.62, 6.394], [2.745, 2.334, 11.862], [1.623, 2.114, 10.685], [5.868, 1.745, 9.305], [6.19, 9.942, 13.575], [9.498, 4.401, 12.605], [7.583, 8.795, 6.115], [6.082, 9.27, 6.58], [5.594, 1.235, 10.798], [5.152, 9.415, 12.414], [8.952, 7.654, 9.634], [2.229, 6.995, 5.63], [8.713, 9.49, 12.998], [9.071, 9.065, 6.772], [2.196, 9.582, 5.345], [9.933, 4.655, 11.083], [1.453, 8.596, 7.67], [3.56, 4.339, 5.728], [7.504, 7.191, 10.225], [3.37, 10.364, 7.556], [9.765, 8.28, 10.871], [4.518, 7.212, 8.453], [3.714, 2.834, 6.414], [7.987, 9.787, 15.678], [9.015, 2.853, 12.667], [10.017, 9.395, 12.012], [7.574, 2.223, 12.977], [6.541, 3.336, 13.494], [0.691, 0.914, 10.123], [4.24, 1.922, 11.354], [3.457, 1.497, 5.485], [-0.064, 9.715, 22.682], [3.44, 1.942, 22.89], [1.106, 0.74, 17.737], [8.692, 5.907, 20.93], [4.934, 7.694, 17.271], [6.939, 0.469, 24.271], [5.236, 3.252, 21.041], [6.935, 9.715, 22.684], [0.074, 8.424, 15.665], [3.779, 0.749, 18.587], [1.699, 3.302, 21.001], [5.187, 6.876, 24.702], [7.014, 4.713, 20.655], [3.438, 0.468, 24.269], [7.307, 0.934, 16.894], [6.864, 9.817, 20.523], [1.813, 7.367, 19.381], [1.687, 8.306, 23.166], [8.688, 3.06, 23.186], [8.686, 4.434, 24.656], [1.689, 1.619, 24.706], [8.645, 7.264, 19.405], [5.188, 8.306, 23.166], [1.856, 2.023, 19.21], [3.916, 9.678, 17.261], [5.228, 2.006, 19.45], [5.195, 7.18, 19.386], [3.366, 4.663, 20.566], [3.358, 9.961, 20.663], [6.937, 5.726, 24.281], [3.437, 5.726, 24.28], [1.975, 8.446, 21.032], [8.687, 6.875, 24.702], [5.186, 9.68, 24.633], [6.865, 8.604, 18.876], [1.685, 4.434, 24.655], [5.189, 3.058, 23.187], [0.004, 7.964, 18.739], [3.496, 6.054, 18.922], [1.891, 0.691, 20.575], [-0.063, 5.725, 24.279], [6.563, 3.576, 18.87], [3.436, 4.466, 22.701], [-0.062, 0.469, 24.27], [5.183, 0.567, 20.819], [3.451, 8.688, 19.034], [6.589, 7.566, 14.846], [-0.064, 4.467, 22.7], [5.187, 4.434, 24.655], [6.938, 4.468, 22.7], [8.472, 8.656, 20.907], [-0.062, 1.944, 22.891], [8.69, 9.678, 24.634], [1.686, 6.875, 24.7], [9.716, 5.422, 18.771], [3.438, 7.19, 22.885], [-0.064, 7.189, 22.883], [8.688, 8.305, 23.167], [0.212, 3.178, 18.905], [8.594, 3.347, 20.996], [1.689, 3.058, 23.186], [8.688, 1.618, 24.708], [6.937, 7.189, 22.884], [6.94, 1.944, 22.892], [1.515, 5.737, 20.486], [5.775, 10.095, 16.729], [-0.193, 4.434, 20.553], [5.19, 1.618, 24.709], [1.689, 9.681, 24.635], [6.904, 6.114, 19.047], [6.985, 0.839, 18.898], [3.433, 9.714, 22.682], [3.972, 7.382, 14.852], [-0.024, 5.754, 16.166], [2.205, 6.413, 12.906], [9.856, 4.16, 17.225], [0.865, 3.049, 16.282], [9.093, 1.92, 16.897], [3.523, 3.232, 19.095], [5.13, 5.031, 16.814], [2.072, 10.211, 13.903], [6.4, 4.022, 17.175], [7.887, 4.49, 16.563], [7.811, 1.232, 14.25], [-0.024, 7.361, 16.821], [8.622, 7.438, 17.236], [0.372, 0.638, 15.008], [5.28, 8.524, 20.957], [1.89, 7.252, 17.221], [0.798, 9.081, 12.897], [2.842, 9.986, 15.756], [2.019, 4.96, 13.47], [0.276, 4.6, 13.552], [0.28, 1.458, 16.422], [5.134, 5.765, 20.842], [2.691, 4.944, 15.11], [6.879, 8.221, 16.631], [3.451, 6.243, 16.386]]}, "run_times": ["melt and quench of 2 cells with the learned potential PET-MAD, 64 runs (170 atoms): 2,926 to 6,431 s each on 4 vCPUs (AMD EPYC, Intel Xeon).", "r²SCAN relaxation, 128 runs (170 atoms): 110 to 1,240 s each on 16 vCPUs (AMD EPYC, Intel Xeon).", "HSE06 single point, 3 runs (170 atoms): 637 to 2,384 s each on 16 vCPUs (AMD EPYC, Intel Xeon)."]}